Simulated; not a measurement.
{"formula": "Ti2NbO6", "space_group": "P-31m", "property": "refractive index and optical absorption", "method": {"name": "r²SCAN+U by independent particles, moved to HSE06's gap, without excitons, local fields, phonons or spin–orbit coupling", "program": "dft", "known_error": "We have no test on magnets, and in our tests on 54 other crystals with direct gaps over 1.2 eV, it missed the refractive index measured below the gap by 3% on average."}, "notes": ["In a magnet one shift for all transitions is crude, and those within an ion's own shell, which colour many such crystals, are missing. Its magnetic order, with its orbitals, has less symmetry than the given structure, and so adds to any difference between polarisations. Domains, or warmth, would average that part out.", "HSE06 can hold up moments and open a false gap in a compound that is really a metal, as many with one d electron or a mixed valence are.", "The onsets share the error of HSE06's gap. In our tests on seven magnetic oxides of Ti or V, HSE06's gap was 0.9 to 2.2 eV wider than the measured one.", "The remaining notes are on the crystal's structure and ground state.", "r²SCAN+U can choose the wrong magnetic order, or give one to a crystal that really has none.", "A U can give moments to a compound with one d electron that really has none, as it does the metal SrVO₃, and VO₂, whose ions really pair."], "caution": "Some of these results are doubtful; see the notes after them.", "values": {"refractive_index_at_long_wavelengths": 2.92, "electronic_permittivity": 8.55, "refractive_index_at_589_nm": 2.44, "refractive_index_at_589_nm_by_polarisation": {"across c": 2.51, "along c": 2.3}, "birefringence_at_long_wavelengths": 0.845, "birefringence_at_589_nm": 0.384, "abbe_number": null, "onset_of_direct_absorption_at_1_per_μm_eV": 1.15, "onset_above_band_gap_eV": 0.06, "onset_of_direct_absorption_at_10_per_μm_eV": 1.4, "direct_absorption_at_589_nm_per_μm": 16, "efficiency_of_an_ideal_solar_cell_0.5_μm_thick_by_direct_absorption_percent": 30.6}, "structure": {"cell": {"a": 4.991, "c": 4.469}, "sites": [["Ti", "2c", "1/3", "2/3", 0], ["Nb", "1b", 0, 0, 0.5], ["O", "6k", 0.3286, 0, 0.243]], "relaxed_in": "r²SCAN+U (U = 1.4 eV on Ti)", "starting_structure": "a calculated one from the Alexandria database"}, "ground_state": {"method": "r²SCAN+U", "program": "dft", "energy_above_hull_meV_per_atom": 50, "magnetic_order": "antiferromagnetic", "kind_of_order_is_decided_in_this_method": false}, "notes_on_the_results": {"notes": ["Every transition is moved up by 0.56 eV, which makes the least direct gap 1.13 eV, as in HSE06. The band gap in HSE06 is 1.09 eV, and without phonons nothing is absorbed between the two.", "The transition across r²SCAN+U's least direct gap is weak: its Kane energy 2|p|²/m is 0.07 eV, as a mean over polarisations (0.09 across c and 0.02 along c). No transition at that point up to 3.0 eV higher has a mean Kane energy of 1 eV.", "Some polarisation reaches 1 per μm at 1.14 eV, and at 1.31 eV all of them do, a spread of 0.17 eV. By axis, it is first reached at 1.14 eV across c and 1.23 eV along c.", "Up to 8 eV, the mean ε₂, smoothed, has peaks of 11 at 1.5 eV and 9.2 at 5.3 eV.", "Light of 589 nm lies above the direct gap, so the index there is the real part of a complex one, which we haven't tested and which can change fast with the wavelength. The mean index doesn't rise from 656 nm to 486, where it is 2.33 and 1.92, so it has no Abbe number.", "Sunlight (AM1.5G) offers 44.3 mA/cm² above the band gap of 1.09 eV, of which a film 500 nm thick on a mirror, with no reflection at its front, absorbs 41.6. With only the radiative loss of a perfect absorber with that gap, a film's efficiency would be 30.6%.", "The order of its spins splits polarisations that the given structure makes alike, so the spread of the onsets is unsure, and the birefringence may owe something to that order.", "The remaining notes are on the crystal's structure and ground state.", "The magnetic order is undecided, since the states that were compared may fill their orbitals differently.", "In its magnetic order, a distortion strains the crystal by up to 1.3% and shifts atoms by up to 0.06 Å, which is averaged out in the structure that is given."]}, "run_times": {"this_property": ["HSE06 single point with band energies (18 atoms, 36 k-points, bands at 5 k-points, spin-polarised): 67 s on 16 vCPUs (AMD EPYC).", "r²SCAN+U single point with independent-particle optics, 2 runs (18 atoms, 245 k-points, spin-polarised): 35 s (1 k-point for the optics, 53 empty bands) and 14 min (76 empty bands) on 16 vCPUs (AMD EPYC).", "Together these used 4.3 vCPU-hours."]}}